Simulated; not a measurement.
{"formula": "YbReN3", "space_group": "C2/c", "property": "band gap", "method": {"name": "HSE06, without phonons or spin–orbit coupling, but for the values that name the coupling", "program": "dft", "known_error": "In our tests on two compounds of divalent ytterbium, HSE06's gap without spin–orbit coupling was 0.3 and 0.85 eV narrower than the measured one."}, "notes": ["HSE06's band edges were sought on its k-mesh, at points where the ground state's bands lie at or near their edges, and where its own levels pointed to a narrower gap. So a place that symmetry doesn't fix is usually taken from those bands, and is only rough.", "The change that spin–orbit coupling makes to the gap is from HSE06 made self-consistent with it.", "HSE06 puts ytterbium's filled 4f levels too high, so a gap that starts from them is too narrow, and far too narrow with the coupling.", "Coordinates of k are in the reciprocal axes of the conventional cell.", "The remaining notes are on the crystal's structure and ground state.", "r²SCAN binds trivalent Yb too weakly, by about 0.6 eV for each Yb atom beyond its usual error, and divalent YbCl₂ by 0.4, in our tests against measurement.", "r²SCAN puts ytterbium's filled 4f states too high, so the real gap may be much wider than r²SCAN's."], "caution": "The crystal's structure or ground state is in some doubt; see the notes after the results.", "values": {"band_gap_eV": 0.78, "gap_type": "indirect", "valence_top_at": "Γ", "conduction_bottom_at": "near k = (0, 0.71, 0)", "least_direct_gap_eV": 0.81, "least_direct_gap_at": "near k = (0, 0.62, 0)", "band_gap_with_spin_orbit_eV": 0.33, "gap_type_with_spin_orbit": "indirect, but nearly direct", "least_direct_gap_with_spin_orbit_eV": 0.36}, "structure": {"cell": {"a": 10.845, "b": 9.504, "c": 6.186, "beta": 111.44}, "sites": [["Yb", "4e", 0, 0.0875, 0.25], ["Yb", "4e", 0, 0.7006, 0.25], ["Re", "8f", 0.2089, 0.4095, 0.2322], ["N", "8f", 0.1148, 0.1112, 0.6574], ["N", "8f", 0.1308, 0.2455, 0.1597], ["N", "8f", 0.1468, 0.5006, 0.9448]], "relaxed_in": "r²SCAN", "starting_structure": "a guess, made by putting other elements into another crystal's structure, and relaxing or resizing it with learned potentials"}, "ground_state": {"method": "r²SCAN", "program": "dft", "energy_above_hull_meV_per_atom": 0, "band_gap_eV": 0.11, "band_gap_with_spin_orbit_eV": 0.0, "magnetic_order": "none"}, "notes_on_the_results": {"notes": ["The remaining notes are on the crystal's structure and ground state.", "Learned potentials relaxed some other structures of this formula and put them higher, and DFT didn't calculate them, so one may still be lower.", "Spin–orbit coupling takes the ground state's density of states at the Fermi level from 0.00 to 1.02 per eV per atom."]}, "run_times": {"this_property": ["HSE06 single point with band energies, 9 runs (20 atoms): from 3.0 min (18 k-points, bands at 7 k-points) to 13 min (60 k-points, bands at 8 k-points) on 16 vCPUs (Intel Xeon), summing to 60 min.", "HSE06 single point, 3 runs (20 atoms): from 72 s (18 k-points) to 7.6 min (60 k-points) on 16 vCPUs (Intel Xeon), summing to 11 min.", "HSE06+SOC single point with band energies, 3 runs (20 atoms, 36 k-points): from 25 min (bands at 8 k-points) to 31 min (bands at 7 k-points) on 32 vCPUs, summing to 82 min.", "Together these used 63 vCPU-hours."]}}